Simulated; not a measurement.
{"material": "amorphous Y₀.₈Ta₀.₂O₁.₇ on 4H-SiC", "family": "amorphous insulators on GaN and silicon carbide", "design": {"channel": "4H-SiC", "host": "Y", "guest": "Ta", "share": 0.2, "nitrogen": 0}, "what": "one periodic stack of amorphous Y₀.₈Ta₀.₂O₁.₇ and 4H-SiC(0001), with two interfaces", "formula": "Ta7Y27C120H24O70Si120", "method": "Quenched from the melt with the learned potential PET-MAD, and partly relaxed in r²SCAN with the channel's inner planes held. The barriers use this stack's line-up, HSE06 edges for the channel, and dielectric-dependent PBE0 edges for the vibrating glass. The channel is two mirrored halves, whose backs are capped with hydrogen and face each other across a gap.", "check_against_measurements": {"summary": "Barriers for holes were compared with 18 photoemission values from three groups, mostly of simple oxides on GaN. A change of insulator within one group's values was 0.63 eV off, against 1.03 eV for predicting no change, but among the metal oxides alone it was hardly better than predicting no change. Barriers for electrons failed the same check (1.6 eV off, no better than no change), and oxynitrides, the interface's own dipole and the other properties are unchecked.", "properties": {"barrier for holes": {"bar": "missed, with an error in a change of 0.63 eV, where 0.5 was allowed and predicting no change gives 1.03", "least_change_taken_as_resolved": "0.65 eV"}}, "failed": {"barrier for electrons": "an error in a change of 1.63 eV, against a bar of 0.50 and 1.60 for predicting no change"}}, "known_limit": "Against 12 measured cases on GaN and SiC, ten of this method's conduction edges were within about 0.8 eV, as often high as low. MgO's was about 3 eV too low, and that of an oxide of Al and Ti 1.5 eV too high. So a change in the barrier for electrons between insulators was no better than predicting none.", "caveats": ["By our own rule, a cell is partly crystallised if its cations' strongest Bragg peak is over half a perfect crystal's. Glassy ones have 0.15 to 0.4 of it, and some lie between.", "The hybrid's gaps of these glasses can miss those of real films by about 2 eV either way. Silica's is 9.9 eV against a measured 8.9 (Afanas'ev and Stesmans, 2000), and MgO's barriers on GaN are 2.3 eV for holes and 0.1 for electrons, against a measured 1.2 and 2.8 (Supardan and colleagues, 2019)."], "quench_ps": 13.8, "partly_crystallised": false, "strongest_bragg_peak_of_the_cations": 0.356, "barriers_ev": {"electrons": 0.077, "holes": 2.624}, "r2scan_gap_at_one_k_point_ev": 1.63, "largest_force_left_ev_angstrom": 0.421, "structure_from_learned_potential": {"lattice_angstrom": [[9.228, 5.328, 0.0], [-9.228, 5.328, 0.0], [0.0, 0.0, 45.012]], "sites_fractional": [["Si", 0.9984, 0.5043, 0.6104], ["Si", 0.1662, 0.8402, 0.6093], ["Si", 0.9985, 0.0017, 0.6076], ["Si", 0.1672, 0.335, 0.6107], ["Si", 0.3342, 0.6703, 0.6105], ["Si", 0.341, 0.1728, 0.6071], ["Si", 0.5023, 0.5035, 0.6097], ["Si", 0.6676, 0.8354, 0.6085], ["Si", 0.5001, 0.0065, 0.6082], ["Si", 0.6664, 0.3339, 0.6075], ["Si", 0.834, 0.6741, 0.6078], ["Si", 0.8319, 0.1672, 0.6099], ["C", 0.1666, 0.6702, 0.5963], ["C", 0.3339, 0.0032, 0.5942], ["C", 0.1692, 0.17, 0.5957], ["C", 0.333, 0.5022, 0.5962], ["C", 0.4998, 0.837, 0.5958], ["C", 0.5035, 0.3388, 0.5939], ["C", 0.6659, 0.6692, 0.5943], ["C", 0.8331, 0.0027, 0.5945], ["C", 0.6678, 0.1688, 0.5943], ["C", 0.8333, 0.5035, 0.5954], ["C", 0.0009, 0.8375, 0.5939], ["C", 0.0007, 0.3366, 0.5966], ["Si", 0.1665, 0.6669, 0.5537], ["Si", 0.3333, 0.0002, 0.5526], ["Si", 0.1671, 0.1676, 0.5531], ["Si", 0.3329, 0.5003, 0.5537], ["Si", 0.4997, 0.8337, 0.5533], ["Si", 0.5007, 0.3346, 0.5524], ["Si", 0.6662, 0.6669, 0.5528], ["Si", 0.833, 0.0004, 0.5528], ["Si", 0.667, 0.1668, 0.5527], ["Si", 0.8335, 0.5005, 0.5531], ["Si", 0.0002, 0.834, 0.5525], ["Si", 0.0004, 0.3342, 0.5538], ["C", 0.1667, 0.5, 0.539], ["C", 0.3333, 0.8333, 0.539], ["C", 0.1667, 1.0, 0.539], ["C", 0.3333, 0.3333, 0.539], ["C", 0.5, 0.6667, 0.539], ["C", 0.5, 0.1667, 0.539], ["C", 0.6667, 0.5, 0.539], ["C", 0.8333, 0.8333, 0.539], ["C", 0.6667, 1.0, 0.539], ["C", 0.8333, 0.3333, 0.539], ["C", 0.0, 0.6667, 0.539], ["C", 0.0, 0.1667, 0.539], ["Si", 0.1667, 0.5, 0.4969], ["Si", 0.3333, 0.8333, 0.4969], ["Si", 0.1667, 1.0, 0.4969], ["Si", 0.3333, 0.3333, 0.4969], ["Si", 0.5, 0.6667, 0.4969], ["Si", 0.5, 0.1667, 0.4969], ["Si", 0.6667, 0.5, 0.4969], ["Si", 0.8333, 0.8333, 0.4969], ["Si", 0.6667, 1.0, 0.4969], ["Si", 0.8333, 0.3333, 0.4969], ["Si", 0.0, 0.6667, 0.4969], ["Si", 0.0, 0.1667, 0.4969], ["C", 0.1667, 0.6667, 0.4829], ["C", 0.3333, 0.0, 0.4829], ["C", 0.1667, 0.1667, 0.4829], ["C", 0.3333, 0.5, 0.4829], ["C", 0.5, 0.8333, 0.4829], ["C", 0.5, 0.3333, 0.4829], ["C", 0.6667, 0.6667, 0.4829], ["C", 0.8333, 0.0, 0.4829], ["C", 0.6667, 0.1667, 0.4829], ["C", 0.8333, 0.5, 0.4829], ["C", 0.0, 0.8333, 0.4829], ["C", 0.0, 0.3333, 0.4829], ["Si", 0.1667, 0.6667, 0.441], ["Si", 0.3333, 0.0, 0.441], ["Si", 0.1667, 0.1667, 0.441], ["Si", 0.3333, 0.5, 0.441], ["Si", 0.5, 0.8333, 0.441], ["Si", 0.5, 0.3333, 0.441], ["Si", 0.6667, 0.6667, 0.441], ["Si", 0.8333, 0.0, 0.441], ["Si", 0.6667, 0.1667, 0.441], ["Si", 0.8333, 0.5, 0.441], ["Si", 0.0, 0.8333, 0.441], ["Si", 0.0, 0.3333, 0.441], ["C", 1.0, 0.5, 0.4271], ["C", 0.1667, 0.8333, 0.4271], ["C", 0.0, 0.0, 0.4271], ["C", 0.1667, 0.3333, 0.4271], ["C", 0.3333, 0.6667, 0.4271], ["C", 0.3333, 0.1667, 0.4271], ["C", 0.5, 0.5, 0.4271], ["C", 0.6667, 0.8333, 0.4271], ["C", 0.5, 1.0, 0.4271], ["C", 0.6667, 0.3333, 0.4271], ["C", 0.8333, 0.6667, 0.4271], ["C", 0.8333, 0.1667, 0.4271], ["Si", 1.0, 0.5, 0.3851], ["Si", 0.1667, 0.8333, 0.3851], ["Si", 0.0, 0.0, 0.3851], ["Si", 0.1667, 0.3333, 0.3851], ["Si", 0.3333, 0.6667, 0.3851], ["Si", 0.3333, 0.1667, 0.3851], ["Si", 0.5, 0.5, 0.3851], ["Si", 0.6667, 0.8333, 0.3851], ["Si", 0.5, 1.0, 0.3851], ["Si", 0.6667, 0.3333, 0.3851], ["Si", 0.8333, 0.6667, 0.3851], ["Si", 0.8333, 0.1667, 0.3851], ["C", 0.1667, 0.6667, 0.3711], ["C", 0.3333, 0.0, 0.3711], ["C", 0.1667, 0.1667, 0.3711], ["C", 0.3333, 0.5, 0.3711], ["C", 0.5, 0.8333, 0.3711], ["C", 0.5, 0.3333, 0.3711], ["C", 0.6667, 0.6667, 0.3711], ["C", 0.8333, 0.0, 0.3711], ["C", 0.6667, 0.1667, 0.3711], ["C", 0.8333, 0.5, 0.3711], ["C", 0.0, 0.8333, 0.3711], ["C", 0.0, 0.3333, 0.3711], ["H", 0.1667, 0.6667, 0.3473], ["H", 0.3333, 0.0, 0.3473], ["H", 0.1667, 0.1667, 0.3473], ["H", 0.3333, 0.5, 0.3473], ["H", 0.5, 0.8333, 0.3473], ["H", 0.5, 0.3333, 0.3473], ["H", 0.6667, 0.6667, 0.3473], ["H", 0.8333, 0.0, 0.3473], ["H", 0.6667, 0.1667, 0.3473], ["H", 0.8333, 0.5, 0.3473], ["H", 0.0, 0.8333, 0.3473], ["H", 0.0, 0.3333, 0.3473], ["Si", 0.0003, 0.5026, 0.9986], ["Si", 0.1661, 0.8314, 0.9997], ["Si", 0.0071, 0.0036, 0.0005], ["Si", 0.1638, 0.3355, 0.9997], ["Si", 0.3342, 0.6643, 0.9985], ["Si", 0.334, 0.1643, 0.9993], ["Si", 0.4919, 0.493, 0.0001], ["Si", 0.6708, 0.8313, 0.9997], ["Si", 0.5006, 0.9934, 0.9982], ["Si", 0.6656, 0.3289, 0.9979], ["Si", 0.8357, 0.6666, 0.0009], ["Si", 0.8354, 0.1626, 0.9984], ["C", 0.167, 0.6657, 0.0131], ["C", 0.3343, 0.9975, 0.0126], ["C", 0.1714, 0.1707, 0.014], ["C", 0.3311, 0.4988, 0.0143], ["C", 0.5022, 0.8308, 0.0133], ["C", 0.5007, 0.3299, 0.0132], ["C", 0.6649, 0.6614, 0.0132], ["C", 0.8363, 0.999, 0.0138], ["C", 0.6667, 0.1632, 0.0121], ["C", 0.8318, 0.4969, 0.013], ["C", 0.0015, 0.833, 0.0143], ["C", 0.9969, 0.3339, 0.013], ["Si", 0.1667, 0.6662, 0.0555], ["Si", 0.3335, 0.9995, 0.0554], ["Si", 0.1679, 0.1678, 0.0558], ["Si", 0.3329, 0.4999, 0.0559], ["Si", 0.5005, 0.8331, 0.0554], ["Si", 0.5002, 0.3326, 0.0556], ["Si", 0.6661, 0.6657, 0.0557], ["Si", 0.8337, 0.0002, 0.0557], ["Si", 0.6667, 0.166, 0.055], ["Si", 0.8328, 0.4989, 0.0556], ["Si", 0.0003, 0.8333, 0.0561], ["Si", 0.9993, 0.3336, 0.0554], ["C", 0.1667, 0.5, 0.0698], ["C", 0.3333, 0.8333, 0.0698], ["C", 0.1667, 1.0, 0.0698], ["C", 0.3333, 0.3333, 0.0698], ["C", 0.5, 0.6667, 0.0698], ["C", 0.5, 0.1667, 0.0698], ["C", 0.6667, 0.5, 0.0698], ["C", 0.8333, 0.8333, 0.0698], ["C", 0.6667, 1.0, 0.0698], ["C", 0.8333, 0.3333, 0.0698], ["C", 0.0, 0.6667, 0.0698], ["C", 0.0, 0.1667, 0.0698], ["Si", 0.1667, 0.5, 0.1119], ["Si", 0.3333, 0.8333, 0.1119], ["Si", 0.1667, 1.0, 0.1119], ["Si", 0.3333, 0.3333, 0.1119], ["Si", 0.5, 0.6667, 0.1119], ["Si", 0.5, 0.1667, 0.1119], ["Si", 0.6667, 0.5, 0.1119], ["Si", 0.8333, 0.8333, 0.1119], ["Si", 0.6667, 1.0, 0.1119], ["Si", 0.8333, 0.3333, 0.1119], ["Si", 0.0, 0.6667, 0.1119], ["Si", 0.0, 0.1667, 0.1119], ["C", 0.1667, 0.6667, 0.1259], ["C", 0.3333, 0.0, 0.1259], ["C", 0.1667, 0.1667, 0.1259], ["C", 0.3333, 0.5, 0.1259], ["C", 0.5, 0.8333, 0.1259], ["C", 0.5, 0.3333, 0.1259], ["C", 0.6667, 0.6667, 0.1259], ["C", 0.8333, 0.0, 0.1259], ["C", 0.6667, 0.1667, 0.1259], ["C", 0.8333, 0.5, 0.1259], ["C", 0.0, 0.8333, 0.1259], ["C", 0.0, 0.3333, 0.1259], ["Si", 0.1667, 0.6667, 0.1678], ["Si", 0.3333, 0.0, 0.1678], ["Si", 0.1667, 0.1667, 0.1678], ["Si", 0.3333, 0.5, 0.1678], ["Si", 0.5, 0.8333, 0.1678], ["Si", 0.5, 0.3333, 0.1678], ["Si", 0.6667, 0.6667, 0.1678], ["Si", 0.8333, 0.0, 0.1678], ["Si", 0.6667, 0.1667, 0.1678], ["Si", 0.8333, 0.5, 0.1678], ["Si", 0.0, 0.8333, 0.1678], ["Si", 0.0, 0.3333, 0.1678], ["C", 1.0, 0.5, 0.1817], ["C", 0.1667, 0.8333, 0.1817], ["C", 0.0, 0.0, 0.1817], ["C", 0.1667, 0.3333, 0.1817], ["C", 0.3333, 0.6667, 0.1817], ["C", 0.3333, 0.1667, 0.1817], ["C", 0.5, 0.5, 0.1817], ["C", 0.6667, 0.8333, 0.1817], ["C", 0.5, 1.0, 0.1817], ["C", 0.6667, 0.3333, 0.1817], ["C", 0.8333, 0.6667, 0.1817], ["C", 0.8333, 0.1667, 0.1817], ["Si", 1.0, 0.5, 0.2238], ["Si", 0.1667, 0.8333, 0.2238], ["Si", 0.0, 0.0, 0.2238], ["Si", 0.1667, 0.3333, 0.2238], ["Si", 0.3333, 0.6667, 0.2238], ["Si", 0.3333, 0.1667, 0.2238], ["Si", 0.5, 0.5, 0.2238], ["Si", 0.6667, 0.8333, 0.2238], ["Si", 0.5, 1.0, 0.2238], ["Si", 0.6667, 0.3333, 0.2238], ["Si", 0.8333, 0.6667, 0.2238], ["Si", 0.8333, 0.1667, 0.2238], ["C", 0.1667, 0.6667, 0.2378], ["C", 0.3333, 0.0, 0.2378], ["C", 0.1667, 0.1667, 0.2378], ["C", 0.3333, 0.5, 0.2378], ["C", 0.5, 0.8333, 0.2378], ["C", 0.5, 0.3333, 0.2378], ["C", 0.6667, 0.6667, 0.2378], ["C", 0.8333, 0.0, 0.2378], ["C", 0.6667, 0.1667, 0.2378], ["C", 0.8333, 0.5, 0.2378], ["C", 0.0, 0.8333, 0.2378], ["C", 0.0, 0.3333, 0.2378], ["H", 0.1667, 0.6667, 0.2615], ["H", 0.3333, 0.0, 0.2615], ["H", 0.1667, 0.1667, 0.2615], ["H", 0.3333, 0.5, 0.2615], ["H", 0.5, 0.8333, 0.2615], ["H", 0.5, 0.3333, 0.2615], ["H", 0.6667, 0.6667, 0.2615], ["H", 0.8333, 0.0, 0.2615], ["H", 0.6667, 0.1667, 0.2615], ["H", 0.8333, 0.5, 0.2615], ["H", 0.0, 0.8333, 0.2615], ["H", 0.0, 0.3333, 0.2615], ["O", 0.8309, 0.6932, 0.7057], ["O", 0.9075, 0.0027, 0.8546], ["Y", 0.6526, 0.535, 0.9351], ["Y", 0.1755, 0.7081, 0.6776], ["Ta", 0.5147, 0.7232, 0.7455], ["O", 0.8684, 0.5199, 0.8332], ["O", 0.9872, 0.508, 0.6475], ["Y", 0.8278, 0.3252, 0.8074], ["O", 0.672, 0.8362, 0.6447], ["O", 0.6628, 0.3233, 0.9604], ["O", 0.4841, 0.3709, 0.9011], ["O", 0.34, 0.1635, 0.9618], ["O", 0.7647, 0.9817, 0.7043], ["O", 0.8653, 0.0091, 0.766], ["O", 0.9879, 0.2516, 0.8237], ["O", 0.5303, 0.6885, 0.705], ["Y", 0.3563, 0.5023, 0.6793], ["O", 0.1552, 0.3415, 0.9637], ["O", 0.1223, 0.8168, 0.8545], ["O", 0.8629, 0.5727, 0.7662], ["Y", 0.8712, 0.9696, 0.9326], ["O", 0.1958, 0.2645, 0.7745], ["O", 0.1395, 0.9877, 0.7684], ["Y", 0.1802, 0.1235, 0.6722], ["O", 0.5745, 0.3574, 0.6976], ["O", 0.3728, 0.8302, 0.7007], ["O", 0.6901, 0.6045, 0.8547], ["Y", 0.2137, 0.4607, 0.8146], ["O", 0.612, 0.6756, 0.9093], ["O", 0.9628, 0.2487, 0.7264], ["Y", 0.6979, 0.5898, 0.8049], ["Y", 0.9089, 0.8003, 0.8639], ["O", 0.0568, 0.4963, 0.7895], ["Y", 0.5667, 0.91, 0.6768], ["O", 0.6926, 0.9763, 0.9113], ["Y", 0.7069, 0.4054, 0.8708], ["Y", 0.3793, 0.2622, 0.8037], ["O", 0.6098, 0.3654, 0.7912], ["O", 0.9934, 0.5181, 0.9611], ["O", 0.8759, 0.438, 0.708], ["O", 0.6472, 0.6867, 0.7647], ["O", 0.7429, 0.2191, 0.7618], ["O", 0.3321, 0.0703, 0.6963], ["O", 0.3385, 0.6755, 0.6473], ["Y", 0.2732, 0.2895, 0.9354], ["O", 0.1902, 0.1717, 0.8345], ["O", 0.8273, 0.1645, 0.6458], ["Y", 0.9474, 0.7908, 0.7464], ["O", 0.3646, 0.182, 0.6435], ["O", 0.1504, 0.8207, 0.9626], ["O", 0.6657, 0.2242, 0.8412], ["Y", 0.6796, 0.075, 0.873], ["O", 0.6838, 0.8286, 0.9634], ["Ta", 0.511, 0.1841, 0.6754], ["Y", 0.3566, 0.9497, 0.7351], ["O", 0.8424, 0.1582, 0.9618], ["O", 0.5616, 0.9202, 0.7497], ["O", 0.1654, 0.5117, 0.6969], ["Y", 0.4791, 0.1233, 0.9306], ["O", 0.6582, 0.3224, 0.6444], ["O", 0.5018, 0.0259, 0.6449], ["O", 0.608, 0.121, 0.7011], ["O", 0.4143, 0.9649, 0.8857], ["O", 0.1452, 0.6926, 0.9063], ["Y", 0.9653, 0.3222, 0.6792], ["O", 0.1653, 0.8524, 0.6451], ["O", 0.9177, 0.801, 0.8102], ["O", 0.4397, 0.4789, 0.8179], ["O", 0.8368, 0.69, 0.6437], ["O", 0.8479, 0.6694, 0.9638], ["Y", 0.7804, 0.5158, 0.675], ["O", 0.4972, 0.9835, 0.9614], ["O", 0.9161, 0.2512, 0.8843], ["O", 0.3979, 0.7051, 0.8839], ["Ta", 0.2694, 0.7764, 0.8732], ["O", 0.3263, 0.6083, 0.7579], ["Y", 0.471, 0.547, 0.8723], ["Ta", 0.0088, 0.6946, 0.9348], ["O", 0.503, 0.5012, 0.6456], ["O", 0.3962, 0.1924, 0.7514], ["Ta", 0.0588, 0.2143, 0.8667], ["Y", 0.0026, 0.0441, 0.806], ["Y", 0.0676, 0.5184, 0.7413], ["O", 0.3392, 0.6652, 0.963], ["O", 0.1321, 0.7523, 0.7315], ["Y", 0.6769, 0.3708, 0.7441], ["O", 0.9573, 0.8163, 0.9127], ["O", 0.4712, 0.4727, 0.9637], ["O", 0.0272, 0.0155, 0.9651], ["O", 0.1659, 0.3247, 0.6481], ["Ta", 0.7919, 0.0894, 0.7405], ["Y", 0.5046, 0.7871, 0.931], ["Y", 0.8628, 0.3241, 0.9312], ["O", 0.2627, 0.293, 0.7077], ["Ta", 0.209, 0.1626, 0.7416], ["O", 0.056, 0.0097, 0.7135], ["Y", 0.0569, 0.6864, 0.8125], ["Y", 0.8394, 0.8546, 0.6773], ["O", 0.2459, 0.677, 0.8345], ["O", 0.2206, 0.4057, 0.8642], ["O", 0.0966, 0.1513, 0.9034], ["O", 0.8464, 0.5242, 0.9114], ["O", 0.6662, 0.23, 0.9029], ["O", 0.9945, 0.0008, 0.6441]]}, "structure_after_r2scan": {"lattice_angstrom": [[9.228, 5.328, 0.0], [-9.228, 5.328, 0.0], [0.0, 0.0, 45.012]], "sites_fractional": [["Si", 0.9975, 0.4974, 0.6091], ["Si", 0.1668, 0.8379, 0.6099], ["Si", 0.9962, 0.9988, 0.6092], ["Si", 0.1674, 0.3341, 0.6102], ["Si", 0.3369, 0.6682, 0.6101], ["Si", 0.3427, 0.1716, 0.6083], ["Si", 0.5048, 0.5023, 0.6096], ["Si", 0.6677, 0.835, 0.6097], ["Si", 0.5013, 0.0021, 0.6083], ["Si", 0.6669, 0.3309, 0.6073], ["Si", 0.8347, 0.6722, 0.6088], ["Si", 0.8345, 0.1669, 0.6101], ["C", 0.1674, 0.6681, 0.5969], ["C", 0.3346, 0.0011, 0.595], ["C", 0.1691, 0.1669, 0.5967], ["C", 0.3351, 0.501, 0.5961], ["C", 0.5009, 0.8346, 0.5957], ["C", 0.5037, 0.3365, 0.5942], ["C", 0.6681, 0.6697, 0.5951], ["C", 0.8328, 0.0007, 0.5952], ["C", 0.6682, 0.166, 0.5945], ["C", 0.8333, 0.5019, 0.5956], ["C", 0.0015, 0.8355, 0.5949], ["C", 0.0013, 0.3337, 0.5953], ["Si", 0.1669, 0.6668, 0.5537], ["Si", 0.3332, 0.9999, 0.5529], ["Si", 0.167, 0.1665, 0.5536], ["Si", 0.3335, 0.5002, 0.5536], ["Si", 0.5002, 0.8333, 0.5532], ["Si", 0.5005, 0.3339, 0.5526], ["Si", 0.6668, 0.6674, 0.5531], ["Si", 0.8329, 0.9999, 0.5532], ["Si", 0.667, 0.1661, 0.5528], ["Si", 0.8331, 0.5004, 0.553], ["Si", 0.0002, 0.8337, 0.553], ["Si", 0.0003, 0.3333, 0.5533], ["C", 0.1667, 0.5, 0.539], ["C", 0.3333, 0.8333, 0.539], ["C", 0.1667, 1.0, 0.539], ["C", 0.3333, 0.3333, 0.539], ["C", 0.5, 0.6667, 0.539], ["C", 0.5, 0.1667, 0.539], ["C", 0.6667, 0.5, 0.539], ["C", 0.8333, 0.8333, 0.539], ["C", 0.6667, 1.0, 0.539], ["C", 0.8333, 0.3333, 0.539], ["C", 0.0, 0.6667, 0.539], ["C", 0.0, 0.1667, 0.539], ["Si", 0.1667, 0.5, 0.4969], ["Si", 0.3333, 0.8333, 0.4969], ["Si", 0.1667, 1.0, 0.4969], ["Si", 0.3333, 0.3333, 0.4969], ["Si", 0.5, 0.6667, 0.4969], ["Si", 0.5, 0.1667, 0.4969], ["Si", 0.6667, 0.5, 0.4969], ["Si", 0.8333, 0.8333, 0.4969], ["Si", 0.6667, 1.0, 0.4969], ["Si", 0.8333, 0.3333, 0.4969], ["Si", 0.0, 0.6667, 0.4969], ["Si", 0.0, 0.1667, 0.4969], ["C", 0.1667, 0.6667, 0.4829], ["C", 0.3333, 0.0, 0.4829], ["C", 0.1667, 0.1667, 0.4829], ["C", 0.3333, 0.5, 0.4829], ["C", 0.5, 0.8333, 0.4829], ["C", 0.5, 0.3333, 0.4829], ["C", 0.6667, 0.6667, 0.4829], ["C", 0.8333, 0.0, 0.4829], ["C", 0.6667, 0.1667, 0.4829], ["C", 0.8333, 0.5, 0.4829], ["C", 0.0, 0.8333, 0.4829], ["C", 0.0, 0.3333, 0.4829], ["Si", 0.1667, 0.6667, 0.441], ["Si", 0.3333, 0.0, 0.441], ["Si", 0.1667, 0.1667, 0.441], ["Si", 0.3333, 0.5, 0.441], ["Si", 0.5, 0.8333, 0.441], ["Si", 0.5, 0.3333, 0.441], ["Si", 0.6667, 0.6667, 0.441], ["Si", 0.8333, 0.0, 0.441], ["Si", 0.6667, 0.1667, 0.441], ["Si", 0.8333, 0.5, 0.441], ["Si", 0.0, 0.8333, 0.441], ["Si", 0.0, 0.3333, 0.441], ["C", 1.0, 0.5, 0.4271], ["C", 0.1667, 0.8333, 0.4271], ["C", 0.0, 0.0, 0.4271], ["C", 0.1667, 0.3333, 0.4271], ["C", 0.3333, 0.6667, 0.4271], ["C", 0.3333, 0.1667, 0.4271], ["C", 0.5, 0.5, 0.4271], ["C", 0.6667, 0.8333, 0.4271], ["C", 0.5, 1.0, 0.4271], ["C", 0.6667, 0.3333, 0.4271], ["C", 0.8333, 0.6667, 0.4271], ["C", 0.8333, 0.1667, 0.4271], ["Si", 1.0, 0.5, 0.3851], ["Si", 0.1667, 0.8333, 0.3851], ["Si", 0.0, 0.0, 0.3851], ["Si", 0.1667, 0.3333, 0.3851], ["Si", 0.3333, 0.6667, 0.3851], ["Si", 0.3333, 0.1667, 0.3851], ["Si", 0.5, 0.5, 0.3851], ["Si", 0.6667, 0.8333, 0.3851], ["Si", 0.5, 1.0, 0.3851], ["Si", 0.6667, 0.3333, 0.3851], ["Si", 0.8333, 0.6667, 0.3851], ["Si", 0.8333, 0.1667, 0.3851], ["C", 0.1667, 0.6667, 0.3711], ["C", 0.3333, 0.0, 0.3711], ["C", 0.1667, 0.1667, 0.3711], ["C", 0.3333, 0.5, 0.3711], ["C", 0.5, 0.8333, 0.3711], ["C", 0.5, 0.3333, 0.3711], ["C", 0.6667, 0.6667, 0.3711], ["C", 0.8333, 0.0, 0.3711], ["C", 0.6667, 0.1667, 0.3711], ["C", 0.8333, 0.5, 0.3711], ["C", 0.0, 0.8333, 0.3711], ["C", 0.0, 0.3333, 0.3711], ["H", 0.1667, 0.6667, 0.3473], ["H", 0.3333, 0.0, 0.3473], ["H", 0.1667, 0.1667, 0.3473], ["H", 0.3333, 0.5, 0.3473], ["H", 0.5, 0.8333, 0.3473], ["H", 0.5, 0.3333, 0.3473], ["H", 0.6667, 0.6667, 0.3473], ["H", 0.8333, 0.0, 0.3473], ["H", 0.6667, 0.1667, 0.3473], ["H", 0.8333, 0.5, 0.3473], ["H", 0.0, 0.8333, 0.3473], ["H", 0.0, 0.3333, 0.3473], ["Si", 0.9992, 0.5026, 0.999], ["Si", 0.1637, 0.8304, 0.0002], ["Si", 0.0043, 0.0024, 0.0004], ["Si", 0.1632, 0.3346, 0.9997], ["Si", 0.3326, 0.6638, 0.9991], ["Si", 0.3335, 0.163, 0.9994], ["Si", 0.491, 0.4923, 0.0003], ["Si", 0.6681, 0.8307, 0.9999], ["Si", 0.4983, 0.9928, 0.9987], ["Si", 0.6645, 0.3282, 0.9982], ["Si", 0.833, 0.6652, 0.0011], ["Si", 0.8335, 0.1622, 0.9989], ["C", 0.1659, 0.6655, 0.0134], ["C", 0.3323, 0.9963, 0.0129], ["C", 0.1699, 0.169, 0.0138], ["C", 0.33, 0.498, 0.0144], ["C", 0.5006, 0.8305, 0.0136], ["C", 0.4997, 0.3293, 0.0133], ["C", 0.6633, 0.6613, 0.0133], ["C", 0.8345, 0.9982, 0.0139], ["C", 0.6652, 0.1626, 0.0124], ["C", 0.8306, 0.4966, 0.0133], ["C", 0.9992, 0.8324, 0.0142], ["C", 0.9965, 0.3336, 0.0131], ["Si", 0.1664, 0.6661, 0.0556], ["Si", 0.3331, 0.9992, 0.0555], ["Si", 0.1678, 0.1676, 0.0557], ["Si", 0.3326, 0.4996, 0.0559], ["Si", 0.5002, 0.833, 0.0555], ["Si", 0.5, 0.3324, 0.0556], ["Si", 0.6657, 0.6654, 0.0557], ["Si", 0.8334, 0.9998, 0.0557], ["Si", 0.6664, 0.1659, 0.0551], ["Si", 0.8325, 0.4987, 0.0556], ["Si", 0.9998, 0.8332, 0.056], ["Si", 0.9992, 0.3337, 0.0554], ["C", 0.1667, 0.5, 0.0698], ["C", 0.3333, 0.8333, 0.0698], ["C", 0.1667, 1.0, 0.0698], ["C", 0.3333, 0.3333, 0.0698], ["C", 0.5, 0.6667, 0.0698], ["C", 0.5, 0.1667, 0.0698], ["C", 0.6667, 0.5, 0.0698], ["C", 0.8333, 0.8333, 0.0698], ["C", 0.6667, 1.0, 0.0698], ["C", 0.8333, 0.3333, 0.0698], ["C", 0.0, 0.6667, 0.0698], ["C", 0.0, 0.1667, 0.0698], ["Si", 0.1667, 0.5, 0.1119], ["Si", 0.3333, 0.8333, 0.1119], ["Si", 0.1667, 1.0, 0.1119], ["Si", 0.3333, 0.3333, 0.1119], ["Si", 0.5, 0.6667, 0.1119], ["Si", 0.5, 0.1667, 0.1119], ["Si", 0.6667, 0.5, 0.1119], ["Si", 0.8333, 0.8333, 0.1119], ["Si", 0.6667, 1.0, 0.1119], ["Si", 0.8333, 0.3333, 0.1119], ["Si", 0.0, 0.6667, 0.1119], ["Si", 0.0, 0.1667, 0.1119], ["C", 0.1667, 0.6667, 0.1259], ["C", 0.3333, 0.0, 0.1259], ["C", 0.1667, 0.1667, 0.1259], ["C", 0.3333, 0.5, 0.1259], ["C", 0.5, 0.8333, 0.1259], ["C", 0.5, 0.3333, 0.1259], ["C", 0.6667, 0.6667, 0.1259], ["C", 0.8333, 0.0, 0.1259], ["C", 0.6667, 0.1667, 0.1259], ["C", 0.8333, 0.5, 0.1259], ["C", 0.0, 0.8333, 0.1259], ["C", 0.0, 0.3333, 0.1259], ["Si", 0.1667, 0.6667, 0.1678], ["Si", 0.3333, 0.0, 0.1678], ["Si", 0.1667, 0.1667, 0.1678], ["Si", 0.3333, 0.5, 0.1678], ["Si", 0.5, 0.8333, 0.1678], ["Si", 0.5, 0.3333, 0.1678], ["Si", 0.6667, 0.6667, 0.1678], ["Si", 0.8333, 0.0, 0.1678], ["Si", 0.6667, 0.1667, 0.1678], ["Si", 0.8333, 0.5, 0.1678], ["Si", 0.0, 0.8333, 0.1678], ["Si", 0.0, 0.3333, 0.1678], ["C", 1.0, 0.5, 0.1817], ["C", 0.1667, 0.8333, 0.1817], ["C", 0.0, 0.0, 0.1817], ["C", 0.1667, 0.3333, 0.1817], ["C", 0.3333, 0.6667, 0.1817], ["C", 0.3333, 0.1667, 0.1817], ["C", 0.5, 0.5, 0.1817], ["C", 0.6667, 0.8333, 0.1817], ["C", 0.5, 1.0, 0.1817], ["C", 0.6667, 0.3333, 0.1817], ["C", 0.8333, 0.6667, 0.1817], ["C", 0.8333, 0.1667, 0.1817], ["Si", 1.0, 0.5, 0.2238], ["Si", 0.1667, 0.8333, 0.2238], ["Si", 0.0, 0.0, 0.2238], ["Si", 0.1667, 0.3333, 0.2238], ["Si", 0.3333, 0.6667, 0.2238], ["Si", 0.3333, 0.1667, 0.2238], ["Si", 0.5, 0.5, 0.2238], ["Si", 0.6667, 0.8333, 0.2238], ["Si", 0.5, 1.0, 0.2238], ["Si", 0.6667, 0.3333, 0.2238], ["Si", 0.8333, 0.6667, 0.2238], ["Si", 0.8333, 0.1667, 0.2238], ["C", 0.1667, 0.6667, 0.2378], ["C", 0.3333, 0.0, 0.2378], ["C", 0.1667, 0.1667, 0.2378], ["C", 0.3333, 0.5, 0.2378], ["C", 0.5, 0.8333, 0.2378], ["C", 0.5, 0.3333, 0.2378], ["C", 0.6667, 0.6667, 0.2378], ["C", 0.8333, 0.0, 0.2378], ["C", 0.6667, 0.1667, 0.2378], ["C", 0.8333, 0.5, 0.2378], ["C", 0.0, 0.8333, 0.2378], ["C", 0.0, 0.3333, 0.2378], ["H", 0.1667, 0.6667, 0.2615], ["H", 0.3333, 0.0, 0.2615], ["H", 0.1667, 0.1667, 0.2615], ["H", 0.3333, 0.5, 0.2615], ["H", 0.5, 0.8333, 0.2615], ["H", 0.5, 0.3333, 0.2615], ["H", 0.6667, 0.6667, 0.2615], ["H", 0.8333, 0.0, 0.2615], ["H", 0.6667, 0.1667, 0.2615], ["H", 0.8333, 0.5, 0.2615], ["H", 0.0, 0.8333, 0.2615], ["H", 0.0, 0.3333, 0.2615], ["O", 0.7878, 0.6512, 0.7093], ["O", 0.8732, 0.0027, 0.8582], ["Y", 0.6477, 0.532, 0.9344], ["Y", 0.1629, 0.666, 0.6731], ["Ta", 0.5277, 0.7408, 0.7445], ["O", 0.8517, 0.5071, 0.829], ["O", 0.9852, 0.4908, 0.646], ["Y", 0.8238, 0.3144, 0.8025], ["O", 0.6647, 0.8365, 0.6466], ["O", 0.6627, 0.3219, 0.9607], ["O", 0.4737, 0.3684, 0.9027], ["O", 0.3406, 0.1596, 0.962], ["O", 0.7057, 0.9113, 0.7154], ["O", 0.7972, 0.0842, 0.7797], ["O", 0.9819, 0.2677, 0.8272], ["O", 0.4968, 0.6551, 0.7064], ["Y", 0.3545, 0.4581, 0.6793], ["O", 0.1553, 0.3387, 0.9636], ["O", 0.1015, 0.803, 0.8551], ["O", 0.8445, 0.5831, 0.7715], ["Y", 0.8606, 0.9714, 0.9331], ["O", 0.1886, 0.3004, 0.7705], ["O", 0.0025, 0.0016, 0.7654], ["Y", 0.1754, 0.0528, 0.6723], ["O", 0.5863, 0.3435, 0.6972], ["O", 0.3144, 0.785, 0.7089], ["O", 0.6849, 0.5961, 0.8564], ["Y", 0.2077, 0.4745, 0.815], ["O", 0.6077, 0.6781, 0.9094], ["O", 0.9449, 0.1846, 0.7247], ["Y", 0.6834, 0.5844, 0.8067], ["Y", 0.8987, 0.8027, 0.865], ["O", 0.0494, 0.4938, 0.7862], ["Y", 0.526, 0.8648, 0.679], ["O", 0.6767, 0.9821, 0.913], ["Y", 0.7146, 0.4032, 0.8688], ["Y", 0.3438, 0.2646, 0.7994], ["O", 0.5652, 0.3673, 0.7839], ["O", 0.9909, 0.5184, 0.9616], ["O", 0.9485, 0.4999, 0.7051], ["O", 0.658, 0.7069, 0.7654], ["O", 0.7338, 0.2583, 0.751], ["O", 0.3566, 0.0547, 0.6968], ["O", 0.3449, 0.6761, 0.6474], ["Y", 0.2705, 0.2815, 0.9356], ["O", 0.1549, 0.1588, 0.8323], ["O", 0.8381, 0.1699, 0.6459], ["Y", 0.9238, 0.7855, 0.7478], ["O", 0.3699, 0.1787, 0.6451], ["O", 0.1441, 0.8195, 0.9633], ["O", 0.6709, 0.2184, 0.8391], ["Y", 0.6977, 0.0799, 0.8722], ["O", 0.6777, 0.829, 0.9635], ["Ta", 0.5259, 0.1712, 0.6746], ["Y", 0.3412, 0.9515, 0.7405], ["O", 0.8394, 0.158, 0.9624], ["O", 0.5381, 0.9301, 0.7524], ["O", 0.184, 0.4912, 0.6979], ["Y", 0.4812, 0.1201, 0.9298], ["O", 0.6628, 0.316, 0.6441], ["O", 0.502, 0.0094, 0.6454], ["O", 0.6323, 0.1054, 0.6981], ["O", 0.3979, 0.962, 0.886], ["O", 0.1428, 0.6939, 0.9075], ["Y", 0.986, 0.3072, 0.6796], ["O", 0.1666, 0.848, 0.6467], ["O", 0.8953, 0.8043, 0.814], ["O", 0.4266, 0.4791, 0.8202], ["O", 0.8382, 0.6841, 0.6454], ["O", 0.8406, 0.6649, 0.964], ["Y", 0.7936, 0.5061, 0.674], ["O", 0.4921, 0.982, 0.962], ["O", 0.9233, 0.2554, 0.8883], ["O", 0.3857, 0.7011, 0.8836], ["Ta", 0.2588, 0.7757, 0.8732], ["O", 0.3501, 0.6282, 0.7626], ["Y", 0.4651, 0.5432, 0.8732], ["Ta", 0.0037, 0.6946, 0.9353], ["O", 0.5123, 0.5005, 0.6454], ["O", 0.2876, 0.126, 0.7546], ["Ta", 0.0601, 0.2193, 0.8672], ["Y", 0.9426, 0.0399, 0.8091], ["Y", 0.1299, 0.5696, 0.7416], ["O", 0.3358, 0.6641, 0.9635], ["O", 0.1371, 0.7819, 0.7592], ["Y", 0.682, 0.4298, 0.7425], ["O", 0.9504, 0.8163, 0.9139], ["O", 0.471, 0.4715, 0.964], ["O", 0.0195, 0.0143, 0.9647], ["O", 0.1656, 0.333, 0.6468], ["Ta", 0.7496, 0.0943, 0.7406], ["Y", 0.4946, 0.785, 0.931], ["Y", 0.8584, 0.3249, 0.9321], ["O", 0.2219, 0.2424, 0.7025], ["Ta", 0.1357, 0.1576, 0.7407], ["O", 0.0267, 0.9514, 0.7096], ["Y", 0.0446, 0.6877, 0.8094], ["Y", 0.82, 0.8332, 0.6799], ["O", 0.2344, 0.6792, 0.8333], ["O", 0.2192, 0.4068, 0.8653], ["O", 0.1, 0.1457, 0.9017], ["O", 0.8435, 0.5231, 0.9115], ["O", 0.667, 0.2329, 0.9017], ["O", 0.984, 0.9891, 0.6458]]}, "definitions": "The barrier for holes is the channel's valence edge less the insulator's, and that for electrons is the insulator's conduction edge less the channel's. By our own rule, the glass's valence edge passes over one filled level for every 20 anions, which in oxides usually puts it 0.2 to 0.7 eV under the highest, and with nitrogen can put it further. Its conduction edge passes over up to as many empty levels that are spread over fewer than ten atoms.", "run_times": ["r²SCAN and HSE06 on the channel's crystal (8 atoms): 8 s on 16 vCPUs (Intel Xeon).", "melt, quench and vibrations of the glass with PET-MAD, 6 runs (97 atoms): 1,615 to 3,636 s each on 4 vCPUs (AMD EPYC).", "r²SCAN relaxation of the glass in the DFT code, 6 runs (97 atoms): 122 to 611 s each on 16 vCPUs (AMD EPYC, Intel Xeon).", "levels of the glass in the DFT code, once with HSE06 and twice with dielectric-dependent PBE0, 6 runs (97 atoms): 213 to 469 s each on 16 vCPUs (AMD EPYC, Intel Xeon).", "melt and quench of the insulator on the channel with PET-MAD, 10 runs (272 atoms): 866 to 3,555 s each on 16 vCPUs (AMD EPYC).", "r²SCAN relaxation of the stack in the DFT code, 10 runs (368 atoms): 270 to 540 s each on 16 vCPUs (Intel Xeon)."]}